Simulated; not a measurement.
{"film": "amorphous SiBCN with 8% H", "guest": "Pd", "method": "Plane-wave PAW DFT in our DFT code, at Γ, in fixed periodic cells with one added atom of the guest. Many starts were proposed by a learned potential, and r²SCAN found every structure here, with a cutoff of 330 eV, coarse grids and a held total spin. Energies are single points at those structures, with a free spin and the program's search for lower electronic states, in r²SCAN, r²SCAN+rVV10 and PBEsol at 570 eV, and in HSE06 and DD-PBE0 at 510 eV. (The cutoffs are smooth, and the program's warnings quote their upper ends, 10% higher.) Another method may prefer another site, spin or path than r²SCAN's. DD-PBE0 is PBE0 with 1/ε∞ of exact exchange, here 0.27. A full shell with a wide gap was tested for a magnetic state only in r²SCAN. There is no spin–orbit coupling, and no thermal or zero-point term. A cell's highest filled and lowest empty Kohn–Sham levels are given where they lie at the guest, shifted for its images, which can put them outside the gap.", "cells": "The film is modelled by 5 periodic cells, with no surface, which were chosen from 12 for a low energy and a wide gap. Each was built from chosen groups, with no dangling bond, by Wooten, Winer and Weaire's bond switching on our own rough springs, at a chosen 2.3 g/cm³, so its chemistry is assumed, and a deposited film has more defects. The learned potential PET-MAD-S 1.6 then relaxed each, with or without a brief anneal, and kept whichever of 20 or more local disturbances lowered it, and r²SCAN+rVV10 relaxed it to zero stress. This record uses 3 of them. Once relaxed, the first has a threefold Si, a twofold B and two threefold C, and the second a twofold N.", "check_against_measurements": "We found no measured energy of solution or charge level to check these against. Ten ions' bonds in silica, two silicate glasses and As₂Se₃ were a mean of 3.7% from those in X-ray absorption, and mostly too long, which missed our mark of 3%. The measured ions have compensating charges nearby, which these lack, and six are in a glass of another composition.", "known_errors": "Cells scatter by a median 0.14 eV, and in 10 trials another seed's first search moved the stablest energy by a mean of 0.15 eV (each about 6% of a typical one), and at worst by 0.65 eV. In cells four times as large, 9 energies at charge +1 moved by a mean of 0.02 eV (about 1%), 16 at +2 by 0.10 eV (2%), and 10 at higher charges by 0.25 eV (5%), and at worst by 0.53 eV. About a tenth of charged sites have a potential that is centred away from the guest, and can be further off. VASP's r²SCAN, at the same structures, differed from 21 energies of solution by a mean of 0.04 eV (1.5%). A search twice as hard found a site over 0.1 eV lower for 16 of 81 charges, and ended that much higher for 3. Real films have rarer and deeper sites, and other defects, than a few small cells do, and their density may differ.", "film_alone": {"atoms_in_a_cell": {"Si": 28, "B": 24, "N": 54, "C": 8, "H": 10}, "density_g_per_cm3": 2.4, "r²SCAN_permittivity_at_Γ_as_a_median_of_three_cells": {"static": 6.78, "optical": 3.76}, "gap_at_Γ_eV": {"r²SCAN": 2.57, "r²SCAN+rVV10": 2.55, "PBEsol": 2.1, "HSE06": 3.32, "DD-PBE0": 4.23}, "flaws_summed_over_these_cells": {"Si with 3 bonds": 1, "Si with 5 bonds": 1, "B with 2 bonds": 1, "N with 4 bonds": 4, "C with 3 bonds": 2, "N with 2 bonds": 1, "B with 4 bonds": 2}}, "definitions": "An energy of solution is that of moving one atom from its own crystal (fcc Pd, relaxed in each semilocal method on a dense mesh), or from the vacuum, to the lowest site found in a cell. Any electrons go to or from the middle of that method's gap. A real contact sets another Fermi level, and each eV higher adds the charge × 1 eV, so a negative energy needn't mean that the metal dissolves. A charge is the whole cell's, and needn't be the guest's oxidation state. Its images are corrected by Kumagai and Oba's scheme. Charges from −1 to +2 were tried. A learned potential relaxed over 100 starts in a cell, in its voids and its bonds, and at each charge r²SCAN relaxed the lowest few and some others. In cell 1 r²SCAN also started from low sites found there for Pt. The guest replaces no atom, so a slow reaction with the film could end lower. A charge has values only if r²SCAN leaves no loose electron, hole or spin in the film in at least half of the cells, though the film's own bonds may take up or give a pair of electrons. A level under 0 or over the gap lies in a band. Two of the film's atoms count as bonded up to 0.33 Å over their covalent radii's sum, unless both are Si, Ge, B or P and they share two or more N, O or C neighbours. A bond is listed as broken or made only if their distance also changes by over 0.5 Å, and a metal's contacts with metals, Si or Ge aren't listed.", "stablest_charge_at_mid-gap": {"r²SCAN": "0", "r²SCAN+rVV10": "0", "PBEsol": "0", "HSE06": "0", "DD-PBE0": "0"}, "its_mean_energy_of_solution_eV": {"from_its_crystal": {"r²SCAN": 0.12, "r²SCAN+rVV10": 0.07, "PBEsol": 0.01}, "from_the_free_atom": {"r²SCAN": -3.98, "r²SCAN+rVV10": -4.37, "PBEsol": -4.43, "HSE06": -3.11, "DD-PBE0": -3.07}}, "references'_moments_μB": {"an_atom_of_its_crystal": {"r²SCAN": 0.4, "r²SCAN+rVV10": 0.4, "PBEsol": 0.2}}, "mean_charge_levels_over_the_valence_edge_eV": {"r²SCAN": {"0/−1": 1.79}, "r²SCAN+rVV10": {"0/−1": 1.77}, "PBEsol": {"0/−1": 1.62}, "HSE06": {"0/−1": 2.4}, "DD-PBE0": {"0/−1": 2.88}}, "methods_agree_on": {"the_stablest_charge": true, "the_sign_from_its_crystal": true, "the_sign_from_the_free_atom": true}, "by_charge": {"−1": {"mean_from_its_crystal_eV": {"r²SCAN+rVV10": 0.57, "PBEsol": 0.58}, "mean_from_the_free_atom_eV": {"r²SCAN": -3.47, "r²SCAN+rVV10": -3.87, "PBEsol": -3.86, "HSE06": -2.37, "DD-PBE0": -2.31}, "r²SCAN_lowest_sites": {"cell 1": {"from_its_crystal_eV": 0.07, "charge_correction_in_that_eV": 0.31, "film's_bonds_changed": {"broken": {"Si–N": 2, "B–C": 1}, "made": {"Si–N": 1, "B–B": 1, "B–N": 1, "C–N": 1}}, "neighbours_Å": "C 2.11, B 2.21, N 2.26, Si 2.35, Si 2.40", "guest's_Bader_charge_e": -0.36, "cell's_moment_μB": 1.0, "guest's_Hirshfeld_moment_μB": 0.19, "highest_filled_level": {"over_the_film's_valence_edge_eV": 2.0, "share_on_the_guest": 0.19}, "lowest_empty_level": {"over_the_film's_valence_edge_eV": 2.75, "share_on_the_guest": 0.19}, "atoms_within_3.6_Å_of_the_guest_xyz": "C 0.95 1.37 1.30; B -0.64 -2.02 0.62; N -0.89 -1.91 -0.82; Si -1.65 1.15 -1.23; Si 1.75 0.26 -1.63; N 1.62 -1.47 -1.79; Si -0.57 1.56 2.41; B 0.87 -2.72 1.01; N 2.19 -1.91 0.98; N 1.09 2.78 0.74; B -1.22 -0.99 2.68; Si 2.77 0.98 1.05; Si 0.45 -2.71 -1.54; N 2.96 1.06 -0.66; N -1.82 0.36 2.69; C -2.08 0.00 -2.55; N -0.98 2.75 -1.55; Si -0.38 3.29 -0.01; Si -2.33 -1.61 -1.73; N -3.01 1.41 -0.12; C -1.64 -2.25 1.82; N -1.44 2.73 1.29"}, "cell 2": {"charge_correction_in_that_eV": 0.12, "film's_bonds_changed": {"broken": {"Si–N": 1, "B–C": 1, "B–N": 2}, "made": {"Si–N": 1, "B–N": 3}}, "neighbours_Å": "B 2.02, B 2.23, N 2.28, N 2.29", "guest's_Bader_charge_e": 0.04, "cell's_moment_μB": 1.0, "guest's_Hirshfeld_moment_μB": 0.39, "highest_filled_level": {"over_the_film's_valence_edge_eV": 1.57, "share_on_the_guest": 0.32}, "lowest_empty_level": {"over_the_film's_valence_edge_eV": 2.38, "share_on_the_guest": 0.36}, "atoms_within_3.6_Å_of_the_guest_xyz": "B 0.95 1.77 -0.17; B -1.74 0.27 1.36; N 1.02 -0.21 2.03; N 0.10 -2.26 0.36; H -0.65 1.59 -1.74; N 2.06 1.24 -0.98; N -1.17 1.37 2.23; N -2.84 0.86 0.46; N -1.53 1.35 -2.20; Si 1.24 -2.12 1.96; B 2.44 -0.20 1.98; C -2.01 -1.24 2.18; N 1.16 2.95 0.61; Si 0.20 0.77 3.13; Si -1.36 -2.77 1.09; B 0.76 -3.22 -0.53; H 0.72 -1.20 -3.13; Si -2.87 1.54 -1.13; N 1.68 -1.11 -2.81; Si 2.33 0.49 -2.60"}, "cell 3": {"from_its_crystal_eV": 1.3, "charge_correction_in_that_eV": 0.16, "film's_bonds_changed": {"broken": {"Si–N": 1, "B–C": 1}}, "neighbours_Å": "B 2.02, N 2.14, N 2.26, N 2.27, Si 2.89", "guest's_Bader_charge_e": 0.19, "cell's_moment_μB": 1.0, "guest's_Hirshfeld_moment_μB": 0.36, "highest_filled_level": {"over_the_film's_valence_edge_eV": 1.14, "share_on_the_guest": 0.26}, "lowest_empty_level": {"over_the_film's_valence_edge_eV": 2.03, "share_on_the_guest": 0.32}, "atoms_within_3.6_Å_of_the_guest_xyz": "B 1.72 -0.20 -1.04; N 0.52 -1.69 1.20; N -0.68 1.74 1.27; N -0.41 1.95 -1.07; B -1.29 2.36 0.08; N 2.09 1.11 -1.51; Si 0.00 -1.44 -2.51; B -0.63 -2.60 1.14; N -1.35 -0.37 -2.62; N 2.68 -1.15 -0.60; Si -0.72 1.20 -2.64; Si 1.22 2.57 -1.06; N -2.01 -2.22 0.78; Si 0.47 -1.00 2.93; B -1.17 1.45 2.60; Si 2.10 -2.44 0.38; N -0.37 0.48 3.32; H -3.42 0.02 -0.24; Si 0.75 2.83 1.79; N -3.24 0.51 -1.12; N 1.80 2.99 0.49; C -0.71 -2.99 -1.83"}}}, "0": {"mean_from_its_crystal_eV": {"r²SCAN": 0.12, "r²SCAN+rVV10": 0.07, "PBEsol": 0.01}, "mean_from_the_free_atom_eV": {"r²SCAN": -3.98, "r²SCAN+rVV10": -4.37, "PBEsol": -4.43, "HSE06": -3.11, "DD-PBE0": -3.07}, "r²SCAN_lowest_sites": {"cell 1": {"from_its_crystal_eV": -0.55, "film's_bonds_changed": {"broken": {"Si–N": 1, "B–C": 1}, "made": {"Si–N": 1, "B–B": 1, "C–N": 1}}, "neighbours_Å": "C 2.08, B 2.24, N 2.25, Si 2.36, Si 2.56", "guest's_Bader_charge_e": -0.28, "cell's_moment_μB": 0, "lowest_empty_level": {"over_the_film's_valence_edge_eV": 2.34, "share_on_the_guest": 0.22}, "atoms_within_3.6_Å_of_the_guest_xyz": "C 0.90 1.40 1.25; B -0.69 -2.04 0.64; N -0.92 -1.89 -0.80; Si -1.67 1.16 -1.21; Si 1.76 0.42 -1.82; N 1.56 -1.34 -1.82; Si -0.59 1.59 2.41; N 2.14 -1.85 0.98; B 0.83 -2.69 1.02; Si 2.74 1.02 0.99; Si 0.44 -2.64 -1.54; N 1.05 2.83 0.77; B -1.26 -0.94 2.75; N 2.87 1.20 -0.73; N -0.98 2.75 -1.51; N -1.85 0.41 2.71; C -1.67 -2.19 1.86; N 0.65 1.35 -2.98; C -2.21 -0.04 -2.51; N -3.04 1.42 -0.11; Si -2.39 -1.67 -1.68; Si -0.41 3.34 0.01; N -1.48 2.76 1.30"}, "cell 2": {"from_its_crystal_eV": 0.33, "film's_bonds_changed": {"broken": {"Si–N": 1, "B–C": 1, "B–N": 2}, "made": {"Si–N": 1, "B–N": 3}}, "neighbours_Å": "B 1.99, N 2.24, B 2.33, N 2.40", "guest's_Bader_charge_e": 0.17, "cell's_moment_μB": 0, "lowest_empty_level": {"over_the_film's_valence_edge_eV": 1.94, "share_on_the_guest": 0.3}, "atoms_within_3.6_Å_of_the_guest_xyz": "B 1.10 1.66 -0.14; N 1.04 -0.33 1.95; B -1.78 0.09 1.51; N 0.13 -2.37 0.35; N 2.09 1.05 -0.98; H -1.25 -0.07 -2.34; N -1.38 0.92 -2.12; N -1.13 1.20 2.27; N -2.77 0.65 0.52; N 1.22 2.82 0.61; B 2.47 -0.34 1.96; Si 0.27 0.61 3.15; Si -2.75 1.29 -1.08; Si 1.27 -2.26 1.93; C -1.97 -1.41 2.22; Si -1.31 -2.93 1.10; B 0.81 -3.33 -0.53; Si 2.39 0.32 -2.61; N 1.72 -1.28 -2.84"}, "cell 3": {"from_its_crystal_eV": 0.58, "film's_bonds_changed": {"broken": {"Si–N": 2}, "made": {"Si–N": 1, "B–N": 1}}, "neighbours_Å": "N 2.18, Si 2.20, N 2.26, B 2.36", "guest's_Bader_charge_e": -0.12, "cell's_moment_μB": 0, "atoms_within_3.6_Å_of_the_guest_xyz": "N 0.64 0.35 2.05; Si -2.19 -0.12 -0.07; N -1.44 0.09 -1.74; B -0.79 1.46 -1.68; H 1.75 -1.63 0.52; N 2.54 -0.98 0.51; Si 2.36 0.39 1.51; B 1.10 2.63 0.42; N -0.39 -2.22 1.90; N 0.39 1.82 -2.41; N -1.38 2.58 -1.02; B 0.57 1.76 2.52; N 0.22 2.72 1.57; Si 0.00 -0.96 3.03; H 0.82 1.14 -3.02; B -1.62 -2.70 1.10; C -2.82 -1.62 0.76; C 2.55 2.05 0.66; N -3.29 1.14 0.23; B 1.31 2.75 -1.77; H 0.29 -2.97 2.00; N -1.51 -3.24 -0.43"}}}}, "charges_with_no_value": {"+1": "In r²SCAN much of the spin lies in the film, away from the guest, in most or all of the cells.", "+2": "In r²SCAN much of the spin lies in the film, away from the guest, in most or all of the cells."}, "doubts": ["Some of these results are doubtful; see the notes after them."], "notes_on_the_results": {"doubts": ["At charge −1 in cell 1, the guest binds to or undoes a flaw of the cell's own (B with 2 bonds, C with 3 bonds, N with 4 bonds, Si with 3 bonds, Si with 5 bonds), which may hold some of the charge, and may be rarer in a real film.", "At charge −1 in cell 2, the guest binds to or undoes a flaw of the cell's own (N with 2 bonds), which may hold some of the charge, and may be rarer in a real film.", "At charge −1 in cell 2, the film ends 1.50 eV lower in r²SCAN once the guest is taken out again, and that gain isn't counted.", "At charge −1 in cell 3, the guest binds to or undoes a flaw of the cell's own (N with 4 bonds), which may hold some of the charge, and may be rarer in a real film.", "At charge −1, the cells' sites rank quite differently in PBEsol, HSE06 and DD-PBE0 than in r²SCAN, so the mean there is probably too high, and its levels unsure.", "At charge 0 in cell 1, the guest binds to or undoes a flaw of the cell's own (C with 3 bonds, Si with 3 bonds), which may hold some of the charge, and may be rarer in a real film.", "At charge 0 in cell 2, the guest binds to or undoes a flaw of the cell's own (N with 2 bonds), which may hold some of the charge, and may be rarer in a real film.", "At charge 0 in cell 2, the film ends 1.62 eV lower in r²SCAN once the guest is taken out again, and that gain isn't counted.", "At charge 0 in cell 3, the guest binds to or undoes a flaw of the cell's own (N with 4 bonds), which may hold some of the charge, and may be rarer in a real film."]}, "run_times": ["the guest's starting places, by geometry alone, 3 runs: 10 to 19 s each on 4 vCPUs (AMD EPYC 9755).", "relaxations with a learned potential, and not DFT, 24 runs (125 atoms): 3 to 24 s each on one shared H100.", "relaxations at each charge, in r²SCAN at the searches' cutoff, in our DFT code, 3 runs (125 atoms): 113 to 170 s each on one H100.", "relaxations at each charge, in r²SCAN at the searches' cutoff, in our DFT code, 5 runs (125 atoms): 163 to 418 s each on 4 vCPUs (AMD EPYC 9755).", "relaxations of the film with the guest taken out, in r²SCAN at the searches' cutoff, in our DFT code, 6 runs (124 atoms): 65 to 349 s each on 4 vCPUs (AMD EPYC 9755).", "single points in r²SCAN, with the search for lower states, in our DFT code, 6 runs (124 atoms): 52 to 300 s each on 8 vCPUs (AMD EPYC 9755).", "single points in r²SCAN, then r²SCAN+rVV10, then PBEsol, with the search for lower states, in our DFT code, 9 runs (124 to 125 atoms): 41 to 318 s each on 8 vCPUs (AMD EPYC, AMD EPYC 9755).", "single points in HSE06, then DD-PBE0, with the search for lower states, in our DFT code, 3 runs (124 atoms): 13 to 15 s each on one H200.", "single points in HSE06, then DD-PBE0, with the search for lower states, in our DFT code, 6 runs (125 atoms): 27 to 34 s each on one H100.", "the free atom in r²SCAN, in our DFT code (1 atoms): 465 s on 8 vCPUs (AMD EPYC).", "the free atom in r²SCAN+rVV10, in our DFT code (1 atoms): 400 s on 8 vCPUs (AMD EPYC).", "the free atom in PBEsol, in our DFT code (1 atoms): 123 s on 8 vCPUs (AMD EPYC).", "the free atom in HSE06, in our DFT code (1 atoms): 120 s on 8 vCPUs (AMD EPYC).", "the free atom in DD-PBE0, in our DFT code (1 atoms): 141 s on 8 vCPUs (AMD EPYC 9755).", "the guest's own crystal, relaxed in r²SCAN, in our DFT code (1 atoms): 10 s on 8 vCPUs (AMD EPYC).", "the guest's own crystal, relaxed in r²SCAN+rVV10, in our DFT code (1 atoms): 13 s on 8 vCPUs (AMD EPYC).", "the guest's own crystal, relaxed in PBEsol, in our DFT code (1 atoms): 11 s on 8 vCPUs (AMD EPYC)."]}